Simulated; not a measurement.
{"property": "core-level binding energies and their shifts (XPS)", "surface": "Ir(111), with a quarter layer of O in fcc hollows (2×2)", "species": "COS (carbonyl sulfide), after a reaction on the surface. It is split into CO (bonded to the surface's Ir) and S (bonded to the surface's Ir). Within the adsorbate 1 S–C bond opened.", "structure_from": "r²SCAN+rVV10 in our DFT code relaxed it, after a search with a learned potential. That search was for the whole adsorbate and met this product on the way, so other products may lie lower, and the barrier to it wasn't calculated. In that functional it lies at -3.32 eV from the clean slab and the free adsorbate.", "slab": "The slab was cut from the bulk crystal, with 4 atomic layers. The lowest 2 are held at the bulk's places. Here its cell has 64 Ir, 5 O, C and S in all, on 1.02 nm², which makes 0.98 of the added species per nm².", "definition": "A binding energy is the energy that takes one electron out of that atom's core shell, with the other electrons relaxed and the nuclei held, as in the main line of an X-ray photoelectron spectrum (XPS). It counts from the Fermi level. For a shift from a gas, the clean face's work function is added. A shift is this line less the other, so that a positive one is a higher binding energy. Its initial-state part is the change in the depth of the shell's Kohn–Sham level without a hole, and its final-state part is the rest, which is negative where the hole is better screened. Satellites, multiplets and vibrations are left out.", "method": "Plane-wave PAW DFT in VASP 6.6.1, in r²SCAN, RPBE and PBEsol, all on that one structure, with a cutoff of 450 eV, real-space projectors, Gaussian smearing of 0.15 eV, a shifted 3×3 mesh, and the Coulomb kernel cut off across the vacuum. The PAW files are Ir, O, C and S_GW. Each energy is the difference of two self-consistent total energies, with and without the hole (ΔSCF). The hole is spherical and has no spin, and the rest of the core is frozen. The runs have no spin. The electron goes to the Fermi level. Our own classical correction, for a charge and its mirror image with the calculated dipole, takes out the repulsion of the hole's periodic images. Charges are Bader's, from critic2, and count the hole's own. They're only a rough guide to a shift, since a hole makes its atom's basin swell, and the border between two atoms of one element moves easily. So a species' gain of Bader electrons overstates what the hole draws from the slab, most of all where its atom is bonded to the surface. A bond here is a distance within about 0.4 Å of the sum of two covalent radii.", "scale": "The calculation gives only differences, so each functional is made to match one measured line of each element, which no shift depends on: S 2p3/2 at 170.2 eV in H2S gas (as given by Jolly, 1980); C 1s at 290.84 eV in CH4 gas (as given by Wang and Chong, 2025); O 1s at 539.9 eV in H2O gas (as given by Ozaki et al., 2016); Ir 4f7/2 at 60.8 eV from the Fermi level in iridium (as given by the X-Ray Data Booklet).", "known_errors": "Our lab check was on faces of metals, clean and with atoms or small molecules. r²SCAN missed 19 measured shifts of the substrate's own top atoms by 0.07 eV on average, or 20% of their mean size (RPBE by 0.06 eV and PBEsol by 0.06 eV), and by 0.1 at most, and had the right sign in 15 of the 15 of 0.2 eV or more. It missed 34 binding energies by 0.20 eV on average, or 0.05% (RPBE by 0.26 eV and PBEsol by 0.27 eV), and by 0.7 at most. In a change of those from one species or surface to another it missed by 0.29 eV, or 23% of the changes' mean size. That met our own marks. It had no case like this one, with such a species on this sort of substrate, so these values' errors may be larger. On the molecules by which we chose the PAW files, r²SCAN's shifts differed on average from those of all-electron PySCF, whose whole core relaxes, by 0.29 eV for S (6%; 6 molecules; 0.05 eV in the final-state part alone), 0.05 eV for C (1%; 10 molecules; 0.03 eV in the final-state part alone) and 0.03 eV for O (2%; 8 molecules; 0.05 eV in the final-state part alone). No all-electron calculation has tested the frozen core of Ir. In tests on Al, Cu or Ru, a line moved by 0.02 eV on average and 0.07 at most with the holes twice as far apart, at the same coverage (6 holes, in PBEsol); by 0.01 eV on average and 0.02 at most with a finer k-mesh (6 holes, in PBEsol); by 0.04 eV on average and 0.14 at most with a cutoff of 600 eV and exact projectors (6 holes, in r²SCAN). At the top of a tall species the holes' distance moved one by 0.11 eV. No thicker slab of a metal was tested. No shift of a surface species from a free molecule was checked against measurements, and such a one also has the error of the face's vacuum level. The lines are for this coverage, and include the field of the species in the other cells. In three PBEsol tests outside metals, a quarter of the coverage moved a line by 0.14 to 0.37 eV, or 14 to 27% of the species' change to the vacuum level. A line also depends on its structure: bonds 0.02 Å shorter moved one molecule's Hf 4f by 0.22 eV.", "substrate": {"about": "Its own lines are of a hole in a supercell of 64 atoms of the bulk crystal, at the slab's calculated lattice. The scales' crystals have lattices of their own, so even a pure metal's line can differ a little from the one that sets its scale.", "binding_energy_eV": {"Ir 4f7/2": {"r²SCAN": 60.81, "RPBE": 60.81, "PBEsol": 60.81}}, "clean_face's_work_function_eV": {"r²SCAN": 5.71, "RPBE": 5.47, "PBEsol": 5.73}, "work_function_with_the_species_in_r²SCAN_eV": 5.68}, "lines": [{"line": "S 2p3/2", "atom": "S1", "which_is": "S, bonded to 3 Ir of the surface", "atoms_like_it_with_itself": 1, "bond_lengths_ang": {"surface Ir": [2.28, 2.3, 2.3]}, "height_over_the_clean_face's_outermost_heavy_atom_ang": 0.6, "binding_energy_eV": {"r²SCAN": 162.03, "RPBE": 162.12, "PBEsol": 162.22}, "shifts": [{"from": "free COS's S bonded to C", "eV": {"r²SCAN": -2.95, "RPBE": -2.99, "PBEsol": -2.74}, "initial-state_part_in_r²SCAN_eV": 1.53, "final-state_part_in_r²SCAN_eV": -4.48}], "in_r²SCAN": {"bader_charge_without_and_with_the_hole_e": [-0.15, -0.26], "species'_gain_of_bader_electrons_with_the_hole": 1.11, "correction_for_the_hole's_images_already_included_eV": 0.0}}, {"line": "C 1s", "atom": "C2", "which_is": "C in CO, bonded to O, and to Ir of the surface", "atoms_like_it_with_itself": 1, "bond_lengths_ang": {"O": [1.15], "surface Ir": [1.84]}, "height_over_the_clean_face's_outermost_heavy_atom_ang": 0.8, "binding_energy_eV": {"r²SCAN": 286.1, "RPBE": 285.92, "PBEsol": 286.12}, "shifts": [{"from": "free COS's C bonded to O and S", "eV": {"r²SCAN": -3.59, "RPBE": -3.64, "PBEsol": -3.37}, "initial-state_part_in_r²SCAN_eV": 0.0, "final-state_part_in_r²SCAN_eV": -3.59}], "in_r²SCAN": {"bader_charge_without_and_with_the_hole_e": [1.03, 0.32], "species'_gain_of_bader_electrons_with_the_hole": 1.1, "correction_for_the_hole's_images_already_included_eV": 0.0}}, {"line": "O 1s", "atom": "O3", "which_is": "O in CO, bonded to C", "atoms_like_it_with_itself": 1, "bond_lengths_ang": {"C": [1.15]}, "height_over_the_clean_face's_outermost_heavy_atom_ang": 1.9, "binding_energy_eV": {"r²SCAN": 532.16, "RPBE": 532.13, "PBEsol": 532.21}, "shifts": [{"from": "free COS's O bonded to C", "eV": {"r²SCAN": -2.55, "RPBE": -2.67, "PBEsol": -2.48}, "initial-state_part_in_r²SCAN_eV": 0.5, "final-state_part_in_r²SCAN_eV": -3.05}], "in_r²SCAN": {"bader_charge_without_and_with_the_hole_e": [-1.11, -0.69], "species'_gain_of_bader_electrons_with_the_hole": 0.9, "correction_for_the_hole's_images_already_included_eV": -0.02}}, {"line": "Ir 4f7/2", "atom": "Ir4", "which_is": "surface Ir bonded to O and 9 Ir, and to S of the species", "atoms_like_it_with_itself": 3, "bond_lengths_ang": {"O": [2.06], "Ir": "2.68 to 2.82", "species S": [2.3]}, "height_over_the_clean_face's_outermost_heavy_atom_ang": -1.1, "binding_energy_eV": {"r²SCAN": 60.99, "RPBE": 60.97, "PBEsol": 60.97}, "shifts": [{"from": "the substrate's own line", "eV": {"r²SCAN": 0.18, "RPBE": 0.16, "PBEsol": 0.16}, "initial-state_part_in_r²SCAN_eV": 0.06, "final-state_part_in_r²SCAN_eV": 0.12}], "in_r²SCAN": {"bader_charge_without_and_with_the_hole_e": [0.28, 0.12], "range_of_the_like_atoms'_initial-state_shifts_from_this_one_eV": [-0.01, 0.07], "correction_for_the_hole's_images_already_included_eV": 0.0}}, {"line": "Ir 4f7/2", "atom": "Ir5", "which_is": "surface Ir bonded to 9 Ir, and to C of the species", "atoms_like_it_with_itself": 1, "bond_lengths_ang": {"Ir": "2.70 to 2.84", "species C": [1.84]}, "height_over_the_clean_face's_outermost_heavy_atom_ang": -1.1, "binding_energy_eV": {"r²SCAN": 60.92, "RPBE": 60.9, "PBEsol": 60.88}, "shifts": [{"from": "the substrate's own line", "eV": {"r²SCAN": 0.11, "RPBE": 0.09, "PBEsol": 0.07}, "initial-state_part_in_r²SCAN_eV": -0.25, "final-state_part_in_r²SCAN_eV": 0.36}], "in_r²SCAN": {"bader_charge_without_and_with_the_hole_e": [0.1, -0.06], "correction_for_the_hole's_images_already_included_eV": 0.0}}], "agreement_of_the_functionals": {"shifts_whose_sign_they_agree_on": 4, "shifts_whose_sign_they_disagree_on": 0, "other_shifts_within_0.1_eV_of_zero_in_one_or_more": 1, "their_mean_span": "0.15 eV, or 8% of the shifts' mean size"}, "clean_face's_top_atoms'_binding_energies_in_r²SCAN_eV": ["O bonded to 3 Ir, 0.0 Å deep: 530.22", "Ir bonded to O and 9 Ir, 1.2 Å deep: 60.71", "Ir bonded to 9 Ir, 1.3 Å deep: 60.08", "Ir bonded to 12 Ir, 3.4 Å deep: 60.88"], "structure": {"about": "In Å, with z along the outward normal. The atoms with lines are numbered, and the rest of the species and the slab's nearest atoms follow.", "cell_ang": [[10.844, 0.0, 0.0], [-5.422, 9.391, 0.0], [0.0, 0.0, 20.0]], "atoms": ["S1 0.00 0.00 0.00", "C2 2.85 1.66 0.20", "O3 2.91 1.70 1.35", "Ir4 0.01 1.55 -1.69", "Ir5 2.77 1.60 -1.63", "O 0.03 3.26 -0.54", "Ir -1.33 -0.77 -1.69", "Ir 1.35 -0.77 -1.69", "Ir 5.47 1.51 -1.78", "Ir 4.04 3.98 -1.78", "Ir -2.71 1.59 -1.85", "Ir 4.17 -0.75 -1.77", "Ir 1.44 3.99 -1.77", "Ir 0.03 0.01 -3.98", "Ir -1.32 2.35 -4.00", "Ir -1.39 3.97 -1.77", "Ir 1.39 2.35 -3.99", "Ir 4.09 2.35 -4.01", "Ir 2.74 0.02 -3.99", "O 5.46 3.16 -0.57", "O -2.78 -1.62 -0.52", "O 2.83 -1.62 -0.53"]}, "run_times": ["the ground state of a slab in VASP, in PBEsol and then RPBE and then r²SCAN (71 atoms): 3,387 s on 16 vCPUs (AMD EPYC).", "a core hole of a slab in VASP, in PBEsol and then RPBE and then r²SCAN, 5 runs (71 atoms): 1,399 to 2,444 s each on 16 vCPUs (AMD EPYC, Intel Xeon)."]}